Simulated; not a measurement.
{"material": "W₅Si₃ on 3C-SiC(110)", "family": "contacts to silicon carbide", "design": {"semiconductor": "3C-SiC", "face": "(110)", "contact": "W5Si3"}, "name": "W₅Si₃ on 3C-SiC(110)", "semiconductor": "3C-SiC", "semiconductor_face": "(110)", "contact": "W5Si3", "contact_structure": "W₅Si₃ type", "contact_space_group": "I4/mcm", "spin": "none, so any magnetic order is left out", "terminating_element": null, "segregated_element": null, "method": "Periodic cells of alternating semiconductor and contact, each with two interfaces and its own orientation of the contact, which takes the strain. The learned potential PET-MAD chose each cell's endings and arrangement. Our DFT code then relaxed all but the semiconductor's middle in r²SCAN (PAW, 480 eV). A barrier joins r²SCAN's Fermi level to the bulk's HSE06 band edges through the electrostatic potential in that middle, with spin–orbit coupling in the valence edge. It and the interface energy are means of the cell's two interfaces. The interface energy is against the bulk semiconductor and the strained contact, whose strain energy is the learned potential's, at the chemical potentials given, which are in the middle of any range that is left free, and against the pure element for any added atoms. That with no reservoir has each cell at the potentials that favour it least, of those that the two crystals allow. A relaxation has settled once its forces are under 0.12 eV/Å and the next step promises under 0.03 eV, or once they are under 0.35 eV/Å and two steps have gained under 0.03 eV.", "check_against_measurements": {"summary": "This method failed its comparison with measurements on such contacts. Against 8 published barriers of cleanly laid or reacted contacts on bare 6H-SiC, it was 0.39 eV off (root mean square), and 0.18 eV too high on average. Seven more, on oxygen-covered 3C-SiC, were 0.71 eV too low. Over all 15, the difference between two contacts was 0.51 eV off, which is worse than the 0.41 eV of predicting none, and had the right sign in only 12 of 23 pairs that differ by 0.2 eV or more. Most compounds, and interface energies, are unchecked. The calculated gaps are 0.11 to 0.14 eV under the measured ones in Hara's thesis (Kyoto University). So these values are this method's, and aren't known to be a real contact's.", "properties": {}}, "notes": ["with one cell, the barrier is that of the arrangement found, and another search could give a different one", "every interface is clean and at 0 K; the search lets the outer 3 to 4 Å of each crystal mix, which for a reactive metal can take up most or all of the contact, as that may be only 11 Å thick", "the search is short and can miss the lowest arrangement, and the barriers have no image lowering or band bending", "the k-mesh is shifted to leave out the zone's centre, so states at a band's very edge aren't sampled; a negative barrier means that the Fermi level lies in the band, and its size is rough", "VASP supplied the band edges' small steps from the k-mesh to the true extrema, and the spin–orbit shift"], "electron_barrier_eV": 0.59, "hole_barrier_eV": 1.63, "hse06_band_gap_eV": 2.22, "interface_energy_J_per_m2": 2.82, "interface_energy_with_no_reservoir_J_per_m2": 2.9, "values_are": "means over the cells", "cells_without_a_result": 0, "barrier_standard_error_eV": 0.27, "barrier_standard_error_is": "from the 0.27 eV by which such a contact's cells usually scatter", "chemical_potentials_against_the_elements_eV": {"Si": -0.21, "C": -0.5, "W": -0.13}, "cells": [{"contact_face": "(110)", "contact_strains_percent": [7.0, -6.8], "area_angstrom2": 67.0, "formula": "C70Si102W48", "electron_barrier_eV": 0.59, "hole_barrier_eV": 1.63, "interface_energy_J_per_m2": 2.82, "k_mesh": [4, 4, 1], "largest_force_eV_per_angstrom": 0.058, "relaxation_settled": true, "thickest_mixed_layer_angstrom": 0.0, "contact_atoms": 80, "contact_atoms_over_3.6_angstrom_from_the_semiconductors": 60, "structure_from_the_learned_potential": {"lattice_angstrom": [[-6.157, 4.354, 0.0], [-3.079, -8.707, 0.0], [2.312, -0.006, 39.359]], "species": ["W", "W", "W", "W", "Si", "Si", "W", "W", "W", "W", "Si", "Si", "Si", "Si", "W", "W", "W", "Si", "Si", "W", "Si", "C", "Si", "C", "C", "C", "C", "Si", "Si", "Si", "Si", "C", "Si", "Si", "C", "Si", "C", "Si", "C", "C", "C", "Si", "Si", "C", "C", "C", "Si", "Si", "Si", "C", "C", "Si", "C", "C", "Si", "C", "Si", "C", "Si", "Si", "Si", "C", "Si", "C", "Si", "C", "Si", "C", "Si", "C", "Si", "C", "Si", "C", "Si", "C", "Si", "C", "Si", "C", "Si", "C", "Si", "C", "Si", "C", "Si", "C", "Si", "C", "Si", "C", "Si", "C", "Si", "C", "Si", "C", "Si", "C", "Si", "C", "Si", "C", "Si", "C", "Si", "C", "Si", "C", "Si", "C", "Si", "C", "Si", "C", "Si", "C", "Si", "C", "Si", "C", "Si", "C", "Si", "C", "Si", "C", "Si", "C", "Si", "C", "Si", "C", "Si", "C", "Si", "C", "Si", "C", "C", "C", "Si", "C", "Si", "C", "Si", "Si", "C", "Si", "Si", "Si", "Si", "C", "C", "C", "C", "C", "Si", "Si", "W", "Si", "Si", "W", "W", "W", "Si", "Si", "Si", "Si", "W", "W", "W", "W", "Si", "Si", "W", "W", "W", "W", "Si", "Si", "W", "W", "W", "W", "Si", "Si", "W", "W", "W", "W", "Si", "Si", "W", "W", "W", "W", "Si", "Si", "Si", "Si", "W", "W", "W", "W", "Si", "Si", "W", "W", "W", "W", "Si", "Si", "W", "W", "W", "W", "Si", "Si"], "cartesian_positions_angstrom": [[-0.625, -1.536, -16.495], [-7.143, -4.307, -16.498], [-2.145, -5.896, -16.484], [-5.594, 0.037, -16.471], [-4.614, -5.101, -15.588], [-3.178, -0.734, -15.5], [-3.921, -7.751, -15.509], [-5.368, -2.494, -15.474], [-2.441, -3.364, -15.423], [-3.748, 1.936, -15.409], [-6.156, 1.417, -14.279], [-6.912, -0.745, -14.267], [-5.474, 3.623, -14.266], [-7.644, -2.961, -14.21], [-6.075, -4.774, -13.609], [-3.178, -5.611, -13.578], [-1.729, -1.236, -13.506], [-2.228, 1.258, -13.506], [-4.012, -3.132, -13.487], [-4.465, -0.217, -13.305], [-4.66, 2.075, -11.62], [-6.225, 3.183, -11.601], [-7.622, -2.047, -11.601], [-6.016, -1.063, -11.593], [-6.246, -5.435, -11.552], [-3.074, -1.031, -11.529], [-3.063, -5.417, -11.496], [-4.673, -6.404, -11.449], [-4.557, -2.173, -11.427], [-1.559, -2.16, -11.317], [-3.084, -8.704, -10.122], [-7.699, -3.24, -10.103], [-6.193, -4.356, -10.044], [-6.111, -0.02, -10.027], [-4.608, -7.605, -10.018], [-3.072, 0.042, -10.01], [-4.619, 1.097, -9.982], [-3.088, -4.384, -9.977], [-4.621, -3.312, -9.968], [-1.546, -3.341, -9.949], [-6.156, 3.289, -8.514], [-7.697, -2.182, -8.495], [-4.623, 2.192, -8.472], [-3.076, -1.084, -8.477], [-6.156, -1.1, -8.476], [-6.162, -5.432, -8.48], [-4.621, -6.528, -8.458], [-4.616, -2.182, -8.45], [-1.532, -2.168, -8.444], [-3.079, -5.457, -8.449], [-7.694, -3.267, -6.95], [-3.08, -8.703, -6.95], [-4.624, 1.094, -6.932], [-4.623, -7.619, -6.93], [-6.156, -0.003, -6.931], [-1.536, -3.264, -6.921], [-6.155, -4.354, -6.933], [-4.613, -3.269, -6.92], [-3.084, 0.003, -6.929], [-3.075, -4.357, -6.918], [-4.617, -2.176, -5.383], [-6.157, -5.441, -5.392], [-4.62, 2.179, -5.389], [-6.158, -1.091, -5.392], [-1.538, -2.173, -5.383], [-3.077, -5.446, -5.386], [-4.619, -6.531, -5.386], [-3.08, -1.087, -5.39], [-7.696, -2.181, -5.395], [-6.158, 3.271, -5.4], [-3.079, 0.0, -3.848], [-4.618, -3.265, -3.848], [-6.157, -4.354, -3.848], [-4.618, 1.088, -3.848], [0.0, 0.0, -3.848], [-1.539, -3.265, -3.848], [-3.079, -4.354, -3.848], [-1.539, 1.088, -3.848], [-6.157, 0.0, -3.848], [-7.696, -3.265, -3.848], [-4.618, -6.531, -2.309], [-3.079, -1.088, -2.309], [-4.618, -2.177, -2.309], [-6.157, -5.442, -2.309], [-7.696, -2.177, -2.309], [-6.157, 3.265, -2.309], [-1.539, -2.177, -2.309], [-3.079, -5.442, -2.309], [-4.618, 2.177, -2.309], [-6.157, -1.088, -2.309], [-3.079, -4.354, -0.77], [-1.539, 1.088, -0.77], [-3.079, 0.0, -0.77], [-4.618, -3.265, -0.77], [-6.157, 0.0, -0.77], [-7.696, -3.265, -0.77], [0.0, 0.0, -0.77], [-1.539, -3.265, -0.77], [-6.157, -4.354, -0.77], [-4.618, 1.088, -0.77], [-1.539, -2.177, 0.77], [-3.079, -5.442, 0.77], [-4.618, -6.531, 0.77], [-3.079, -1.088, 0.77], [-4.618, 2.177, 0.77], [-6.157, -1.088, 0.77], [-7.696, -2.177, 0.77], [-6.157, 3.265, 0.77], [-4.618, -2.177, 0.77], [-6.157, -5.442, 0.77], [0.0, 0.0, 2.309], [-1.539, -3.265, 2.309], [-3.079, -4.354, 2.309], [-1.539, 1.088, 2.309], [-6.157, -4.354, 2.309], [-4.618, 1.088, 2.309], [-6.157, 0.0, 2.309], [-7.696, -3.265, 2.309], [-3.079, 0.0, 2.309], [-4.618, -3.265, 2.309], [-7.696, -2.177, 3.848], [-6.157, 3.265, 3.848], [-1.539, -2.177, 3.848], [-3.079, -5.442, 3.848], [-4.618, -2.177, 3.848], [-6.157, -5.442, 3.848], [-4.618, 2.177, 3.848], [-6.157, -1.088, 3.848], [-4.618, -6.531, 3.848], [-3.079, -1.088, 3.848], [-6.148, 0.01, 5.366], [-7.697, -3.283, 5.37], [-0.003, 0.001, 5.377], [-1.535, -3.261, 5.397], [-3.084, 0.013, 5.388], [-4.618, -3.277, 5.393], [-6.158, -4.363, 5.406], [-4.615, 1.113, 5.424], [-3.078, -4.355, 5.374], [-1.546, 1.097, 5.394], [-6.163, -1.164, 6.869], [-3.08, -5.491, 6.885], [-7.705, -2.209, 6.896], [-3.081, -1.081, 6.9], [-1.534, -2.135, 6.93], [-6.146, 3.278, 6.934], [-4.653, -6.535, 6.959], [-4.573, -2.199, 6.947], [-6.159, -5.42, 7.015], [-4.622, 2.179, 7.036], [-6.176, 0.02, 8.234], [-3.016, -4.356, 8.348], [-3.133, -8.583, 8.367], [-7.678, -3.242, 8.415], [-1.536, -3.21, 8.447], [-1.628, 1.094, 8.466], [-4.683, 1.008, 8.518], [-4.475, -3.245, 8.513], [-6.081, -4.23, 8.517], [-3.12, -0.101, 8.539], [-2.928, -2.395, 10.227], [-2.471, -5.309, 10.405], [-0.691, -0.918, 10.423], [-6.346, 0.941, 10.424], [-7.797, -3.434, 10.494], [-4.536, -6.954, 10.525], [-6.106, -5.139, 11.128], [-3.93, 1.443, 11.177], [-5.372, -2.923, 11.179], [-4.62, -0.76, 11.197], [-2.21, -0.243, 12.325], [-7.057, -1.187, 12.34], [-3.828, -4.672, 12.388], [-5.457, 3.13, 12.421], [-1.636, -2.914, 12.422], [-3.074, -7.28, 12.508], [-4.05, -2.143, 13.389], [-6.762, -3.721, 13.4], [-5.601, -6.487, 13.416], [-5.241, 0.639, 13.411], [-6.165, -1.5, 14.741], [-4.615, 2.855, 14.793], [-1.189, -1.844, 14.72], [-2.733, -6.192, 14.77], [-1.943, -4.019, 14.722], [-3.477, -8.379, 14.765], [-3.121, -0.013, 14.749], [-4.668, -4.362, 14.775], [-3.982, -2.163, 16.085], [-5.513, -6.528, 16.103], [-5.305, 0.656, 16.096], [-6.845, -3.684, 16.095], [-1.564, -2.933, 17.048], [-3.104, -7.283, 17.076], [-7.106, -1.186, 17.123], [-5.584, 3.164, 17.139], [-3.711, -4.663, 17.13], [-2.169, -0.324, 17.13], [-5.411, -2.929, 18.137], [-3.874, 1.422, 18.138], [-4.639, -0.754, 18.143], [-6.185, -5.107, 18.138], [-2.928, -2.493, 19.138], [-4.485, -6.852, 19.15], [-6.35, 0.994, 19.147], [-7.887, -3.37, 19.142], [-2.333, -5.113, 19.199], [-0.798, -0.751, 19.23], [-6.078, -1.506, 20.18], [-4.539, 2.83, 20.181], [-4.74, -4.352, 20.177], [-3.207, 0.01, 20.194], [-6.922, -3.679, 21.483], [-5.395, 0.674, 21.531], [-1.961, -4.017, 21.505], [-3.498, -8.376, 21.554], [-2.704, -6.205, 21.513], [-1.172, -1.844, 21.556], [-3.895, -2.188, 21.498], [-5.429, -6.546, 21.531]]}, "structure_relaxed_in_r2scan": {"lattice_angstrom": [[-6.157, 4.354, 0.0], [-3.079, -8.707, 0.0], [2.315, -0.01, 39.354]], "species": ["W", "W", "W", "W", "Si", "Si", "W", "W", "W", "W", "Si", "Si", "Si", "Si", "W", "W", "W", "Si", "Si", "W", "Si", "C", "Si", "C", "C", "C", "C", "Si", "Si", "Si", "Si", "C", "Si", "Si", "C", "Si", "C", "Si", "C", "C", "C", "Si", "Si", "C", "C", "C", "Si", "Si", "Si", "C", "C", "Si", "C", "C", "Si", "C", "Si", "C", "Si", "Si", "Si", "C", "Si", "C", "Si", "C", "Si", "C", "Si", "C", "Si", "C", "Si", "C", "Si", "C", "Si", "C", "Si", "C", "Si", "C", "Si", "C", "Si", "C", "Si", "C", "Si", "C", "Si", "C", "Si", "C", "Si", "C", "Si", "C", "Si", "C", "Si", "C", "Si", "C", "Si", "C", "Si", "C", "Si", "C", "Si", "C", "Si", "C", "Si", "C", "Si", "C", "Si", "C", "Si", "C", "Si", "C", "Si", "C", "Si", "C", "Si", "C", "Si", "C", "Si", "C", "Si", "C", "Si", "C", "Si", "C", "C", "C", "Si", "C", "Si", "C", "Si", "Si", "C", "Si", "Si", "Si", "Si", "C", "C", "C", "C", "C", "Si", "Si", "W", "Si", "Si", "W", "W", "W", "Si", "Si", "Si", "Si", "W", "W", "W", "W", "Si", "Si", "W", "W", "W", "W", "Si", "Si", "W", "W", "W", "W", "Si", "Si", "W", "W", "W", "W", "Si", "Si", "W", "W", "W", "W", "Si", "Si", "Si", "Si", "W", "W", "W", "W", "Si", "Si", "W", "W", "W", "W", "Si", "Si", "W", "W", "W", "W", "Si", "Si"], "cartesian_positions_angstrom": [[-0.607, -1.541, -16.495], [-7.197, -4.28, -16.501], [-2.117, -5.873, -16.479], [-5.638, 0.083, -16.477], [-4.646, -5.087, -15.552], [-3.208, -0.724, -15.487], [-3.921, -7.718, -15.442], [-5.373, -2.477, -15.433], [-2.504, -3.326, -15.343], [-3.727, 1.924, -15.37], [-6.19, 1.444, -14.236], [-6.93, -0.72, -14.261], [-5.459, 3.636, -14.276], [-7.659, -2.942, -14.154], [-6.114, -4.749, -13.572], [-3.163, -5.594, -13.568], [-1.764, -1.164, -13.489], [-2.207, 1.336, -13.471], [-4.121, -3.174, -13.45], [-4.46, -0.215, -13.291], [-4.67, 2.078, -11.598], [-6.213, 3.199, -11.56], [-7.622, -2.042, -11.595], [-6.022, -1.055, -11.579], [-6.251, -5.43, -11.533], [-3.09, -1.062, -11.539], [-3.065, -5.43, -11.475], [-4.672, -6.402, -11.436], [-4.584, -2.187, -11.42], [-1.536, -2.172, -11.358], [-3.072, -8.695, -10.104], [-7.696, -3.229, -10.085], [-6.204, -4.351, -10.025], [-6.112, -0.019, -10.021], [-4.61, -7.613, -10.01], [-3.069, 0.031, -10.016], [-4.614, 1.089, -9.974], [-3.09, -4.377, -9.974], [-4.627, -3.316, -9.955], [-1.544, -3.337, -9.964], [-6.15, 3.284, -8.504], [-7.7, -2.175, -8.494], [-4.62, 2.185, -8.466], [-3.075, -1.09, -8.476], [-6.157, -1.096, -8.467], [-6.163, -5.437, -8.47], [-4.621, -6.528, -8.458], [-4.619, -2.181, -8.448], [-1.529, -2.166, -8.454], [-3.083, -5.453, -8.447], [-7.694, -3.265, -6.947], [-3.076, -8.705, -6.948], [-4.622, 1.09, -6.925], [-4.62, -7.622, -6.928], [-6.156, -0.001, -6.929], [-1.538, -3.264, -6.926], [-6.156, -4.354, -6.931], [-4.615, -3.266, -6.917], [-3.082, 0.001, -6.93], [-3.078, -4.356, -6.918], [-4.617, -2.177, -5.383], [-6.158, -5.442, -5.388], [-4.619, 2.177, -5.388], [-6.157, -1.09, -5.388], [-1.538, -2.174, -5.386], [-3.076, -5.446, -5.384], [-4.619, -6.531, -5.388], [-3.079, -1.088, -5.389], [-7.695, -2.18, -5.395], [-6.158, 3.269, -5.396], [-3.079, 0.0, -3.848], [-4.618, -3.265, -3.848], [-6.157, -4.354, -3.848], [-4.618, 1.088, -3.848], [0.0, 0.0, -3.848], [-1.539, -3.265, -3.848], [-3.079, -4.354, -3.848], [-1.539, 1.088, -3.848], [-6.157, 0.0, -3.848], [-7.696, -3.265, -3.848], [-4.618, -6.531, -2.309], [-3.079, -1.088, -2.309], [-4.618, -2.177, -2.309], [-6.157, -5.442, -2.309], [-7.696, -2.177, -2.309], [-6.157, 3.265, -2.309], [-1.539, -2.177, -2.309], [-3.079, -5.442, -2.309], [-4.618, 2.177, -2.309], [-6.157, -1.088, -2.309], [-3.079, -4.354, -0.77], [-1.539, 1.088, -0.77], [-3.079, 0.0, -0.77], [-4.618, -3.265, -0.77], [-6.157, 0.0, -0.77], [-7.696, -3.265, -0.77], [0.0, 0.0, -0.77], [-1.539, -3.265, -0.77], [-6.157, -4.354, -0.77], [-4.618, 1.088, -0.77], [-1.539, -2.177, 0.77], [-3.079, -5.442, 0.77], [-4.618, -6.531, 0.77], [-3.079, -1.088, 0.77], [-4.618, 2.177, 0.77], [-6.157, -1.088, 0.77], [-7.696, -2.177, 0.77], [-6.157, 3.265, 0.77], [-4.618, -2.177, 0.77], [-6.157, -5.442, 0.77], [0.0, 0.0, 2.309], [-1.539, -3.265, 2.309], [-3.079, -4.354, 2.309], [-1.539, 1.088, 2.309], [-6.157, -4.354, 2.309], [-4.618, 1.088, 2.309], [-6.157, 0.0, 2.309], [-7.696, -3.265, 2.309], [-3.079, 0.0, 2.309], [-4.618, -3.265, 2.309], [-7.696, -2.177, 3.848], [-6.157, 3.265, 3.848], [-1.539, -2.177, 3.848], [-3.079, -5.442, 3.848], [-4.618, -2.177, 3.848], [-6.157, -5.442, 3.848], [-4.618, 2.177, 3.848], [-6.157, -1.088, 3.848], [-4.618, -6.531, 3.848], [-3.079, -1.088, 3.848], [-6.144, 0.013, 5.375], [-7.698, -3.277, 5.37], [-0.004, 0.006, 5.377], [-1.534, -3.266, 5.399], [-3.081, 0.012, 5.384], [-4.62, -3.272, 5.387], [-6.161, -4.355, 5.405], [-4.611, 1.112, 5.417], [-3.081, -4.354, 5.371], [-1.546, 1.097, 5.391], [-6.16, -1.158, 6.885], [-3.087, -5.491, 6.875], [-7.707, -2.199, 6.896], [-3.074, -1.086, 6.892], [-1.529, -2.144, 6.937], [-6.15, 3.274, 6.929], [-4.665, -6.525, 6.945], [-4.572, -2.195, 6.941], [-6.158, -5.404, 7.0], [-4.611, 2.191, 7.021], [-6.153, 0.006, 8.277], [-3.043, -4.365, 8.342], [-3.131, -8.579, 8.357], [-7.682, -3.253, 8.396], [-1.552, -3.238, 8.461], [-1.631, 1.101, 8.451], [-4.671, 1.022, 8.477], [-4.483, -3.233, 8.5], [-6.084, -4.219, 8.513], [-3.129, -0.099, 8.516], [-2.92, -2.39, 10.211], [-2.576, -5.358, 10.368], [-0.667, -0.847, 10.394], [-6.383, 1.009, 10.408], [-7.78, -3.424, 10.491], [-4.57, -6.932, 10.486], [-6.115, -5.124, 11.066], [-3.916, 1.453, 11.2], [-5.39, -2.902, 11.178], [-4.649, -0.736, 11.154], [-2.184, -0.26, 12.294], [-7.117, -1.153, 12.262], [-3.834, -4.66, 12.346], [-5.454, 3.162, 12.365], [-1.665, -2.909, 12.406], [-3.106, -7.27, 12.472], [-4.094, -2.099, 13.397], [-6.729, -3.707, 13.399], [-5.651, -6.464, 13.42], [-5.222, 0.631, 13.416], [-6.203, -1.481, 14.73], [-4.654, 2.872, 14.784], [-1.219, -1.819, 14.698], [-2.753, -6.175, 14.749], [-1.954, -4.003, 14.697], [-3.469, -8.365, 14.747], [-3.114, 0.017, 14.747], [-4.647, -4.343, 14.769], [-4.02, -2.12, 16.054], [-5.562, -6.494, 16.076], [-5.294, 0.656, 16.06], [-6.82, -3.684, 16.058], [-1.577, -2.918, 17.004], [-3.109, -7.26, 17.036], [-7.142, -1.162, 17.15], [-5.629, 3.186, 17.172], [-3.697, -4.653, 17.171], [-2.15, -0.308, 17.155], [-5.424, -2.91, 18.127], [-3.887, 1.441, 18.129], [-4.651, -0.735, 18.146], [-6.201, -5.087, 18.143], [-2.918, -2.484, 19.098], [-4.469, -6.835, 19.121], [-6.389, 1.017, 19.117], [-7.922, -3.35, 19.109], [-2.342, -5.096, 19.234], [-0.81, -0.735, 19.271], [-6.055, -1.504, 20.21], [-4.521, 2.825, 20.216], [-4.797, -4.312, 20.202], [-3.248, 0.05, 20.213], [-6.962, -3.659, 21.494], [-5.43, 0.69, 21.54], [-1.986, -3.999, 21.52], [-3.519, -8.355, 21.576], [-2.706, -6.188, 21.528], [-1.183, -1.829, 21.573], [-3.881, -2.164, 21.501], [-5.42, -6.523, 21.528]]}}], "notes_on_the_results": {"notes": ["the search could add or remove atoms at the chemical potentials given, as if from a reservoir, and the interface energy includes what that gained; had the two crystals been their only source, with pure elements left over, the same cells would give 2.90 J/m², or less if those elements reacted in turn"]}, "run_times": ["structure search with the learned potential PET-MAD (220 atoms): 800 s on 16 vCPUs (AMD EPYC).", "r²SCAN relaxation in our DFT code (220 atoms): 389 s on 16 vCPUs (Intel Xeon).", "r²SCAN single point in our DFT code (220 atoms): 2,498 s on 16 vCPUs (Intel Xeon)."]}